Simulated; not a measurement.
{"formula": "SrAg2", "space_group": "Imma", "property": "shifts of the vibrations at Γ with pressure", "method": {"name": "harmonic modes at Γ, from force constants by perturbation theory in r²SCAN, in cells with 2% less and more volume, with the shape and atoms relaxed", "program": "The DFT code, with our own scripts for the modes and their slopes", "known_error": "In our only test on a metal, Sb, the slope was nearly twice the measured one, while in 14 insulators without moments, half of 62 measured slopes, all under 10 cm⁻¹ per GPa, were met within 0.4."}, "notes": ["A Grüneisen parameter is −d ln ν/d ln V, and a slope is that times the frequency over the bulk modulus, both at zero pressure and 0 K.", "In our tests, two codes' Grüneisen parameters differed by up to 0.15 for lines above 170 cm⁻¹, and mostly by up to 0.4 for those from 90 to 150, and none under 90 was compared. For a line near 90 cm⁻¹ that pressure softens fast, they were −5.9 and −4.4.", "In our tests on 20 non-magnetic metals in r²SCAN, 1.5 times the k-points along each axis changed the highest line's Grüneisen parameter by 3% or less in 18, and by 10 and 14% in the other two.", "The k-points can move a metal's low modes far: in our tests a denser mesh raised one by half in one metal, and made a large imaginary one real in another."], "caution": "Some of these results are doubtful; see the notes after them.", "structure": {"cell": {"a": 4.829, "b": 7.703, "c": 8.231}, "sites": [["Sr", "4e", 0, 0.25, 0.0446], ["Ag", "8h", 0, 0.0554, 0.6634]], "relaxed_in": "r²SCAN", "starting_structure": "a measured one from the Crystallography Open Database"}, "values": {"highest_mode_slope_cm-1_per_GPa": 5.6, "highest_mode_gruneisen_parameter": 1.9, "least_gruneisen_parameter_of_modes_from_50_cm-1": 0.4, "modes": [{"frequency_cm-1": 62, "symmetry": "Ag", "allowed_in": "Raman", "gruneisen_parameter": 3.9, "slope_cm-1_per_GPa": 5.3, "kinetic_energy_and_motion": "Ag 76%, Sr 24%"}, {"frequency_cm-1": 63, "symmetry": "B1g", "allowed_in": "Raman", "gruneisen_parameter": 0.7, "slope_cm-1_per_GPa": 0.9, "kinetic_energy_and_motion": "Ag 100%"}, {"frequency_cm-1": 66, "symmetry": "B3g", "allowed_in": "Raman", "gruneisen_parameter": 0.4, "slope_cm-1_per_GPa": 0.6, "kinetic_energy_and_motion": "Ag 98%"}, {"frequency_cm-1": 72, "symmetry": "B1u", "allowed_in": "infrared", "gruneisen_parameter": 4.0, "slope_cm-1_per_GPa": 6.4, "kinetic_energy_and_motion": "Ag 94%"}, {"frequency_cm-1": 86, "symmetry": "B2u", "allowed_in": "infrared", "gruneisen_parameter": 1.3, "slope_cm-1_per_GPa": 2.5, "kinetic_energy_and_motion": "Ag 74%, Sr 26%"}, {"frequency_cm-1": 98, "symmetry": "B3g", "allowed_in": "Raman", "gruneisen_parameter": 1.6, "slope_cm-1_per_GPa": 3.5, "kinetic_energy_and_motion": "Ag 74%, Sr 26%"}, {"frequency_cm-1": 98, "symmetry": "B2g", "allowed_in": "Raman", "gruneisen_parameter": 1.7, "slope_cm-1_per_GPa": 3.6, "kinetic_energy_and_motion": "Sr 94%"}, {"frequency_cm-1": 107, "symmetry": "B2u", "allowed_in": "infrared", "gruneisen_parameter": 1.9, "slope_cm-1_per_GPa": 4.4, "kinetic_energy_and_motion": "Ag 55%, Sr 45%"}, {"frequency_cm-1": 107, "symmetry": "B3u", "allowed_in": "infrared", "gruneisen_parameter": 1.7, "slope_cm-1_per_GPa": 4.1, "kinetic_energy_and_motion": "Sr 71%, Ag 29%"}, {"frequency_cm-1": 110, "symmetry": "B1u", "allowed_in": "infrared", "gruneisen_parameter": 1.8, "slope_cm-1_per_GPa": 4.4, "kinetic_energy_and_motion": "Sr 65%, Ag 35%"}, {"frequency_cm-1": 118, "symmetry": "Ag", "allowed_in": "Raman", "gruneisen_parameter": 2.2, "slope_cm-1_per_GPa": 5.6, "kinetic_energy_and_motion": "Sr 76%, Ag 24%"}, {"frequency_cm-1": 126, "symmetry": "Ag", "allowed_in": "Raman", "gruneisen_parameter": 2.1, "slope_cm-1_per_GPa": 5.9, "kinetic_energy_and_motion": "Ag 100%"}, {"frequency_cm-1": 133, "symmetry": "Au", "allowed_in": "neither Raman nor infrared", "gruneisen_parameter": 1.7, "slope_cm-1_per_GPa": 5.0, "kinetic_energy_and_motion": "Ag 100%"}, {"frequency_cm-1": 133, "symmetry": "B2g", "allowed_in": "Raman", "gruneisen_parameter": 1.6, "slope_cm-1_per_GPa": 4.8, "kinetic_energy_and_motion": "Ag 94%"}, {"frequency_cm-1": 135, "symmetry": "B3g", "allowed_in": "Raman", "gruneisen_parameter": 1.9, "slope_cm-1_per_GPa": 5.6, "kinetic_energy_and_motion": "Sr 72%, Ag 28%"}], "bulk_modulus_GPa": 45, "percent_change_of_axes_for_1_percent_of_volume": {"a": 0.25, "b": 0.5, "c": 0.25}}, "ground_state": {"method": "r²SCAN", "program": "dft", "energy_above_hull_meV_per_atom": 0, "magnetic_order": "none"}, "notes_on_the_results": {"notes": ["If it's really a metal, free electrons largely hide the infrared lines.", "A separate calculation of its harmonic spectrum, by frozen waves, found no imaginary mode at its own wavevectors.", "The remaining notes are on the crystal's structure and ground state.", "Learned potentials relaxed some other structures of this formula and put them higher, and DFT didn't calculate them, so one may still be lower."]}, "run_times": {"this_property": ["r²SCAN relaxation in a fixed cell, 8 runs (6 atoms, 576 k-points): from 10 s (2 steps) to 16 s (3 steps) on 16 vCPUs (AMD EPYC), summing to 93 s.", "r²SCAN DFPT Γ-point phonons with their ground state, 3 runs (6 atoms, 576 k-points): 5.3 to 6.0 min each on 16 vCPUs (AMD EPYC), summing to 17 min.", "Together these used 4.9 vCPU-hours."]}}